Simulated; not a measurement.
{"formula": "Ba2SrSeO6", "space_group": "Fm-3m", "property": "point defect", "of": {"defect": "La on Ba's site"}, "method": {"name": "DD-RSH-CAM supercell at one k-point, with the atoms held where r²SCAN left them after a search in PBEsol, and corrected for its size", "program": "VASP 6.6.1, with our DFT code for the band gap and the permittivities, and pydefect 0.10.1 for the correction", "known_error": "Seventeen donors' levels were 0.19 eV from measured ones on average, but the six deeper than 0.1 eV were 0.4 off and the worst 1.7."}, "notes": ["VASP then ran DD-RSH-CAM on four of the defect's structures and on the perfect cell, with the atoms held. Those are the states that were stable in r²SCAN or might become so, with any other spin that lay lowest in PBEsol but that neither of the two could hold, and the hybrid hasn't tested any other charge. The valence-band top is the perfect cell's highest level, moved by r²SCAN's step from its k-point to the true top, and the gap of 6.2 eV is DD-RSH-CAM's by our DFT code. DD-RSH-CAM's share of exact exchange falls from 100% at short range to 26% at long range, which is the inverse of the crystal's electronic permittivity, and is half way between at 0.3 Å.", "Where La has a partly filled d or f shell, its levels are less sure, since its structures and spins come from semilocal functionals, and a hybrid too can misplace such a shell.", "This La has its usual valence at a charge of +1, so at −1 and −3 the last electrons may be trapped on the host's atoms beside it. Only the nearest neighbours are listed, so longer bonds may be left out.", "In our tests on nine oxides of Zn, Cd or main-group metals, DD-RSH-CAM's gap was always wider than the measured one, by 0.7 eV on average. So this gap may be too wide, and levels may lie nearer one edge or both than is given.", "The remaining notes are on the crystal's structure and ground state.", "The gap in r²SCAN is typically 20 to 30% too narrow, by our tests."], "caution": "Some of these results are doubtful; see the notes after them.", "structure": {"cell": {"a": 8.379}, "sites": [["Ba", "8c", 0.25, 0.25, 0.25], ["Sr", "4a", 0, 0, 0], ["Se", "4b", 0.5, 0.5, 0.5], ["O", "24e", 0.2838, 0, 0]], "relaxed_in": "r²SCAN", "starting_structure": "a calculated one from the Materials Project"}, "values": {"host_band_gap_eV": 6.25, "stable_charges": null, "transition_levels": [{"charges": "+1/-1", "above_valence_band_eV": null, "below_conduction_band_eV": null}, {"charges": "-1/-3", "above_valence_band_eV": null, "below_conduction_band_eV": null}]}, "ground_state": {"method": "r²SCAN", "program": "our DFT code", "energy_above_hull_meV_per_atom": 0, "magnetic_order": "none"}, "notes_on_the_results": {"notes": ["Charges from +1 to −3 were calculated, in a supercell of 60 atoms whose images lie 10.3 Å apart. There, at one mean-value k-point, away from Γ, VASP relaxed 19 defect structures with PBEsol, and then, with r²SCAN, the best at each charge that the defect held. A relaxation stops, often at its first step in the second functional, once it is predicted to gain under 4 meV more in the first or 8 meV in the second, and that gain is counted. One that runs out of steps may have up to 50 meV left. The size correction (after Kumagai and Oba) uses a static permittivity of 16.8.", "The study in r²SCAN has these doubts. At a charge of −1, but for the move of the conduction-band bottom to HSE06's, electrons are bound hardly more deeply than in the perfect crystal, if at all, and may lie on the host. So that charge isn't counted. At a charge of −3, but for the move of the conduction-band bottom to HSE06's, electrons are bound hardly more deeply than in the perfect crystal, if at all, and may lie on the host. So that charge isn't counted. Whether a charge more negative than 0 is stable isn't known, since that turns on an energy that this method can't give. The hybrid ran only on its structures, so a level beside a charge of −1 and −3 isn't settled here either.", "As the Fermi level rises through the gap, the defect's charge seems to go from +1 to −1, then −3. (+1/−1) isn't settled: at a charge of 0, the search for a trapped electron found only one that has at most a quarter of its orbital on any one atom, and whose depth this method can't give. Such a carrier can still be a small polaron that one atom shares with its neighbours. By r²SCAN or r²SCAN+rVV10, with the self-interaction taken out, most that we examined had over two thirds of their orbital on seven atoms. Whatever that state's energy, the charges +1 and −1 cross 4.51 eV above the valence-band top and 1.74 eV below the conduction-band bottom, so the donor level is at least that deep. The charge of −1 may not be stable at all, since the state at a charge of 0 may lie lower. (−1/−3) isn't settled, and came out 5.09 eV above the valence-band top and 1.16 eV below the conduction-band bottom. It takes more than one electron at once (negative U), and there the charge −2 lies 0.55 eV higher.", "Counting from the valence-band top, the study from r²SCAN's energies, in HSE06's gap of 4.6 eV, has (+1/−1) unsettled at 3.30 eV; (−1/−3) at 3.86 eV. That puts (−1/−3) 0.70 eV below HSE06's conduction-band bottom. Not all of that study's levels are settled.", "At a charge of +1, it has 12 O at 2.80 to 2.91 Å, 4 Se at 3.52 to 3.57 Å and 4 Sr at 3.68 to 3.70 Å, where Ba had 12 O at 2.98 Å, 4 Sr at 3.63 Å and 4 Se at 3.63 Å. At a charge of −1, it has 9 O at 2.25 to 3.15 Å, 4 Se at 3.47 to 3.73 Å and 4 Sr at 3.60 to 3.81 Å, where Ba had 12 O at 2.98 Å, 4 Sr at 3.63 Å and 4 Se at 3.63 Å (of which 3 O are now 3.26 to 3.32 Å away), and 2 O atoms have moved 0.7 Å towards the defect's site. At a charge of −3, it has 8 O at 2.23 to 3.11 Å, 3 Se at 3.48 to 3.61 Å and 4 Sr at 3.56 to 3.82 Å, where Ba had 12 O at 2.98 Å, 4 Sr at 3.63 Å and 4 Se at 3.63 Å (of which 1 Se is now 3.86 Å away and 4 O are now 3.18 to 3.36 Å away), and 3 O atoms have moved 0.6 to 0.8 Å towards the defect's site.", "At a charge of −3, DD-RSH-CAM leaves a force of 1.4 eV/Å, net of any in the perfect cell, on an atom, so that state might gain up to some tenths of an eV by relaxing."]}, "run_times": {"this_property": ["Our DFT code, r²SCAN DFPT permittivity and Born charges with their ground state (10 atoms, 4×4×4 k-mesh, further k-points of its own for the field's response): 16 s on 4 vCPUs (Intel Xeon Platinum 8375C).", "Our DFT code, RPA@r²SCAN dielectric matrix at one q-point with its ground state (10 atoms, 4 k-points, 1,320 empty bands, 150 eV screening cutoff): 18 s on 16 vCPUs (Intel Xeon).", "Our DFT code, DD-RSH-CAM single point (10 atoms, 4×4×4 k-mesh): 21 s on 16 vCPUs (Intel Xeon).", "Our DFT code, DD-RSH-CAM's screened stand-in single point with band energies (10 atoms, 4×4×4 k-mesh, bands at 1 k-point): 27 s on 16 vCPUs (Intel Xeon).", "Our DFT code, r²SCAN single point (10 atoms, 4×4×4 k-mesh): 4 s on 4 vCPUs (AMD EPYC 9R45).", "Our DFT code, HSE06 single point with band energies (10 atoms, 4×4×4 k-mesh, bands at 1 k-point): 20 s on 16 vCPUs (Intel Xeon).", "Our DFT code, r²SCAN single point with band energies (10 atoms, 5×5×5 k-mesh, bands at 4 k-points): 9 s on 4 vCPUs (Intel Xeon).", "Our DFT code, r²SCAN DFPT Γ-point phonons, permittivity and Born charges with their ground state (10 atoms, 4×4×4 k-mesh, further k-points of its own for the field's response): 54 s on 4 vCPUs (Intel Xeon Platinum 8488C).", "pydefect, finite-size charge corrections, 28 runs: 1 to 4 s each on 4 vCPUs (AMD EPYC), summing to 62 s.", "Its runs, timed or not, include those on the perfect crystal, and the semilocal search for the defect's structures."]}}